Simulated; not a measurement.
{"formula": "SrVHO2", "space_group": "P4/mmm", "property": "effective masses", "method": {"name": "r²SCAN without spin–orbit coupling or phonons, as the bare bands' conductivity masses, averaged over each edge's carriers at 300 K", "program": "The DFT code and BoltzTraP2 26.3.1", "known_error": "We have no test on magnets, whose masses depend strongly on the functional."}, "notes": ["A carrier's mass is the harmonic mean over directions.", "The distance to the next band is the least at one k-point, among the states within 0.1 eV of the edge.", "The moments are held in their order, which a real crystal may have lost at 300 K. Another order, even of nearly the same energy, can halve or double a heavy mass.", "The remaining notes are on the crystal's structure and ground state.", "r²SCAN can choose the wrong magnetic order, or give one to a crystal that really has none."], "caution": "Some of these results are doubtful; see the notes after them.", "values": {"electron_mass_mₑ": 0.77, "electron_masses_by_direction_mₑ": {"in the ab plane": 0.53, "along c": 8.1}, "electron_density_of_states_mass_mₑ": 1.2, "effective_density_of_conduction_states_at_300_K_per_cm3": 3.5e+19, "distance_to_the_next_conduction_band_of_its_spin_eV": 1.46, "hole_mass_mₑ": 2.5, "hole_masses_by_direction_mₑ": {"in the ab plane": 2.0, "along c": 5.6}, "hole_density_of_states_mass_mₑ": 14, "effective_density_of_valence_states_at_300_K_per_cm3": 1.3e+21, "distance_to_the_next_valence_band_of_its_spin_eV": 0.0}, "structure": {"cell": {"a": 3.929, "c": 3.661}, "sites": [["Sr", "1a", 0, 0, 0], ["V", "1d", 0.5, 0.5, 0.5], ["O", "2e", 0, 0.5, 0.5], ["H", "1c", 0.5, 0.5, 0]], "relaxed_in": "r²SCAN", "starting_structure": "a calculated one from the Open Quantum Materials Database"}, "ground_state": {"method": "r²SCAN", "program": "dft", "energy_above_hull_meV_per_atom": 0, "magnetic_order": "antiferromagnetic"}, "notes_on_the_results": {"notes": ["The gap of these bands, 0.31 eV, is well under HSE06's, 2.21, but HSE06 can overstate the gaps of such compounds, so either may be the nearer.", "The real crystal may be a metal, without these band edges.", "The magnetic cell is twice as large as the crystal's primitive cell. That folds the bands, so the next band can be the same one, brought from another wavevector.", "The remaining notes are on the crystal's structure and ground state.", "Without a U, the gap in r²SCAN of a compound with moments on an open d shell can be several times too narrow."]}, "run_times": {"this_property": ["r²SCAN single point with band energies, 3 runs (10 atoms, 7×7×7 k-mesh, spin-polarised): from 7 s (bands at 1 k-point) to 19 s (bands at 59 k-points) on 4 vCPUs (AMD EPYC), summing to 35 s.", "r²SCAN single point with band energies, 4 runs (10 atoms, 7×7×7 k-mesh, spin-polarised): from 10 s (bands at 320 k-points) to 16 s (bands at 282 k-points) on 16 vCPUs (AMD EPYC), summing to 54 s.", "BoltzTraP2, band interpolation and Boltzmann transport (10 atoms, 6 bands, 595 irreducible k-points): 26 s on 4 vCPUs (AMD EPYC).", "Together these used 18 vCPU-minutes."]}}